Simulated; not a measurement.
{"formula": "Na2ReBr6", "space_group": "R-3", "property": "effective masses", "method": {"name": "r²SCAN+rVV10 without spin–orbit coupling or phonons, as the bare bands' conductivity masses, averaged over each edge's carriers at 300 K", "program": "The DFT code and BoltzTraP2 26.3.1"}, "notes": ["A carrier's mass is the harmonic mean over directions.", "The distance to the next band is the least at one k-point, among the states within 0.1 eV of the edge.", "The masses are averaged over magnetic domains.", "Spin–orbit coupling on its heavy atoms can change the masses markedly.", "The moments are held in their order, which a real crystal may have lost at 300 K. Another order, even of nearly the same energy, can halve or double a heavy mass.", "The remaining notes are on the crystal's structure and ground state.", "Without a U, the gap in r²SCAN+rVV10 of a compound with moments on an open d shell can be several times too narrow.", "With spin–orbit coupling a gap in r²SCAN+rVV10 is usually too narrow, so it needn't be nearer the real one than the gap without.", "The magnetic orders were compared without spin–orbit coupling, which is strong on Re, and can change which is lowest.", "r²SCAN+rVV10 can choose the wrong magnetic order, or give one to a crystal that really has none."], "caution": "Some of these results are doubtful; see the notes after them.", "values": {"electron_mass_mₑ": 4.3, "electron_masses_by_direction_mₑ": {"in the ab plane": 4.6, "along c": 3.8}, "electron_density_of_states_mass_mₑ": 5.5, "effective_density_of_conduction_states_at_300_K_per_cm3": 3.2e+20, "distance_to_the_next_conduction_band_of_its_spin_eV": 0.03, "hole_mass_mₑ": 2.6, "hole_masses_by_direction_mₑ": {"in the ab plane": 2.6, "along c": 2.8}, "hole_density_of_states_mass_mₑ": 2.7, "effective_density_of_valence_states_at_300_K_per_cm3": 1.1e+20, "distance_to_the_next_valence_band_of_its_spin_eV": 0.12}, "structure": {"cell": {"a": 7.028, "c": 17.907}, "sites": [["Na", "6c", 0, 0, 0.3163], ["Re", "3a", 0, 0, 0], ["Br", "18f", 0.0315, 0.3059, 0.0826]], "relaxed_in": "r²SCAN+rVV10", "starting_structure": "a calculated one, made by putting other elements into a structure from the Materials Project or the Crystallography Open Database and relaxing it with the learned potential PET-OMat"}, "ground_state": {"method": "r²SCAN+rVV10", "program": "dft", "energy_above_hull_meV_per_atom": 0, "magnetic_order": "antiferromagnetic"}, "notes_on_the_results": {"notes": ["The magnetic cell is twice as large as the crystal's primitive cell. That folds the bands, so the next band can be the same one, brought from another wavevector."], "on_the_method": {"known_error": "We have no test on magnets or on bands as narrow as its electrons', whose masses depend strongly on the functional, and whose real carriers often hop as small polarons."}}, "run_times": {"this_property": ["r²SCAN+rVV10 single point with band energies, 5 runs (18 atoms, 108 k-points, spin-polarised): from 23 s (bands at 50 k-points) to 3.5 min (bands at 320 k-points) on 16 vCPUs, summing to 7.3 min.", "BoltzTraP2, band interpolation and Boltzmann transport (18 atoms, 12 bands, 571 irreducible k-points): 7 s on 4 vCPUs (AMD EPYC).", "Together these used 2.0 vCPU-hours."]}}